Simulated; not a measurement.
{"material": "amorphous As₄₇Ga₈Si₅Se₃₂Te₈", "family": "chalcogenide glasses", "design": {"Ge": 0, "As": 47, "Sb": 0, "Si": 5, "Ga": 8, "chalcogens": {"Se": 80, "Te": 20}}, "nominal_atomic_percent": {"As": 47, "Ga": 8, "Si": 5, "Se": 32.0, "Te": 8.0}, "method": "A learned potential (a NEP fitted to r²SCAN-D3) cooled 16 melts of about 400 atoms from 1400 K at 0.5 K/ps in LAMMPS. The melts were cooled under 0.1 GPa, which was then released. The densities and neighbours are the potential's, at 300 K, over the 16 that stayed amorphous. The mean coordination counts an atom's neighbours, which lie within 1.18 times the sum of the covalent radii. The neighbours are counted in the same way. The rest are means over small cells, which the potential quenched faster. r²SCAN-D3 in the DFT code relaxed the atoms without spin, in a cell whose volume the potential had set, and HSE06 was run on the result. A gap lies between a cell's highest filled and lowest empty levels at Γ. The gap without tail states leaves about four orbitals per hundred atoms out of each band. The formation energy is from the elements' crystals, with no correction. The quench is many orders of magnitude faster than any real melt's, and the glass has no hydrogen or pores, so a deposited film may be denser or lighter. This composition may crystallise or unmix when it is really melted. In tests r²SCAN-D3 lowered the potential's resting cells by 20 to 75 meV/atom, so the potential's structures are approximate.", "check_against_measurements": {"summary": "This method's density was compared with 44 bulk chalcogenide glasses. It was 5% low on average and 12% low at worst, and a change between any two was off by 4.4% (root mean square). Between like glasses of one series it did no better than keeping the volume of an atom constant. The error follows the composition, for a reason that is unchecked. Ge–As–Se glasses with at most 25% Ge and at least 60% Se were 6 to 10% too light and GeS₂ 12%, while selenides with 33 to 40% Ge were within 2%, glasses with Ga within about 3%, and tellurides 0 to 5% too light. The number density is the same quantity over the known mean mass, so it has the same errors. No deposited film was compared, and nor was any gap, formation energy or coordination number.", "properties": {"density": {"bar": "met", "least_change_taken_as_resolved": "13%"}, "number density": {"bar": "met", "least_change_taken_as_resolved": "13%"}}}, "density_g_per_cm3": {"mean": 4.448, "standard_error": 0.012}, "atoms_per_nm3": {"mean": 34.486, "standard_error": 0.092}, "mean_coordination": {"mean": 2.796, "standard_error": 0.003}, "formation_energy_ev_per_atom": {"mean": -0.094, "standard_error": 0.005}, "r2scan_gap_ev": {"mean": 0.789, "standard_error": 0.121}, "r2scan_gap_without_tail_states_ev": {"mean": 1.472, "standard_error": 0.061}, "hse06_gap_ev": {"mean": 1.156, "standard_error": 0.157}, "hse06_gap_without_tail_states_ev": {"mean": 1.898, "standard_error": 0.067}, "each_glass_density_g_per_cm3": [4.409, 4.478, 4.511, 4.367, 4.422, 4.494, 4.455, 4.406, 4.452, 4.408, 4.416, 4.531, 4.501, 4.444, 4.392, 4.481], "neighbours": {"As": {"As": {"number": 2.136, "distance_angstrom": 2.506}, "Ga": {"number": 0.051, "distance_angstrom": 2.498}, "Si": {"number": 0.063, "distance_angstrom": 2.404}, "Se": {"number": 0.53, "distance_angstrom": 2.431}, "Te": {"number": 0.254, "distance_angstrom": 2.662}}, "Ga": {"As": {"number": 0.301, "distance_angstrom": 2.498}, "Ga": {"number": 0.008, "distance_angstrom": 2.636}, "Se": {"number": 3.262, "distance_angstrom": 2.437}, "Te": {"number": 0.436, "distance_angstrom": 2.663}}, "Si": {"As": {"number": 0.594, "distance_angstrom": 2.404}, "Si": {"number": 0.006, "distance_angstrom": 2.438}, "Se": {"number": 3.25, "distance_angstrom": 2.29}, "Te": {"number": 0.15, "distance_angstrom": 2.547}}, "Se": {"As": {"number": 0.778, "distance_angstrom": 2.431}, "Ga": {"number": 0.815, "distance_angstrom": 2.437}, "Si": {"number": 0.508, "distance_angstrom": 2.29}, "Se": {"number": 0.002, "distance_angstrom": 2.393}, "Te": {"number": 0.009, "distance_angstrom": 2.637}}, "Te": {"As": {"number": 1.494, "distance_angstrom": 2.662}, "Ga": {"number": 0.436, "distance_angstrom": 2.663}, "Si": {"number": 0.094, "distance_angstrom": 2.547}, "Se": {"number": 0.037, "distance_angstrom": 2.637}, "Te": {"number": 0.105, "distance_angstrom": 2.854}}}, "small_cells": {"asked": 6, "relaxed": 6, "with_hse06": 6, "whose_relaxation_ended_early": 0, "with_crystalline_order": 0}, "run_times": ["a learned potential's quench at 0.5 K/ps in LAMMPS, 4 melts to a run, 4 runs (400 atoms): 4,760 to 4,809 s each on 4 vCPUs (Intel Xeon).", "a learned potential's quench of 6 small cells in LAMMPS (81 atoms): 237 s on 4 vCPUs (AMD EPYC).", "r²SCAN-D3 relaxation, 6 runs (79 to 81 atoms): 88 to 478 s each on 16 vCPUs (AMD EPYC, Intel Xeon).", "r²SCAN-D3 single point, 6 runs (79 to 81 atoms): 9 to 26 s each on 16 vCPUs (AMD EPYC, Intel Xeon).", "HSE06 single point, 6 runs (79 to 81 atoms): 22 to 56 s each on 16 vCPUs (AMD EPYC, Intel Xeon)."]}